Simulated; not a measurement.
{"formula": "LiVO2", "space_group": "R-3m", "property": "relaxed structure and ground state", "method": {"name": "vdW-DF-cx", "program": "VASP 6.6.1", "in_general": "The crystal is relaxed with density functional theory in VASP, a plane-wave PAW code, using vdW-DF-cx, a nonlocal van der Waals functional, with spin. DFT starts from a learned potential's guess (PET-MAD or PET-OMat) where that lies near the starting structure, and from the starting structure too where the guess goes far. A few collinear magnetic orders are tried wherever a moment survives, and the relaxation keeps the starting symmetry unless such an order lowers it. All this is at 0 K, for perfectly ordered crystals, without zero-point energy, spin–orbit coupling or a Hubbard U. VASP gives the energies, forces and stresses, and our own optimiser moves the atoms and the cell, with the stress corrected for the finite cutoff.", "caveats": ["This functional's exchange is a GGA's, which makes a magnetic insulator's gap far too narrow, or closes it. In our test rev-vdW-DF2 gave NiCl₂ 1.0 eV, where HSE06 gave 4.2.", "The ground state's runs didn't search the filling of the open d or f shell, so a state of lower energy, perhaps with a gap, may have been missed."]}, "notes": ["This functional's exchange is a GGA's, which makes a magnetic insulator's gap far too narrow, or closes it. In our test rev-vdW-DF2 gave NiCl₂ 1.0 eV, where HSE06 gave 4.2."], "structure": {"cell": {"a": 2.824, "c": 14.8}, "sites": [["Li", "3a", 0, 0, 0], ["V", "3b", 0, 0, 0.5], ["O", "6c", 0, 0, 0.2458]], "relaxed_in": "vdW-DF-cx", "starting_structure": "a calculated one from the Materials Project", "before_relaxation": {"space_group": "R-3m", "cell": {"a": 2.888, "c": 14.577}, "sites": [["Li", "3a", 0, 0, 0], ["V", "3b", 0, 0, 0.5], ["O", "6c", 0, 0, 0.2451]]}}, "values": {"volume_Å3_per_atom": 8.52, "density_g_per_cm3": 4.38, "formation_energy_eV_per_atom": -2.363, "band_gap_eV": 0.0, "magnetic_order": "antiferromagnetic", "net_spin_moment_μB_per_formula_unit": 0.0, "largest_atomic_spin_moment_μB": 1.1}, "notes_on_the_results": {"notes": ["Relaxed LiVO₂: space group R-3m, 4 atoms in the primitive cell, 8.52 Å³ per atom, 4.38 g/cm³", "Neighbours: Li has 6 O at 2.08 Å [LiO₆ octahedron, angles 85 to 95°]. V has 6 O at 2.01 Å [VO₆ octahedron]. O has 3 V at 2.01 Å and 3 Li at 2.08 Å. The shortest Li–Li distance is 2.82 Å, V–V 2.82 Å and Li–V 2.96 Å.", "Formation energy: −2.363 eV per atom, from bcc Li (space group Im-3m), bcc V (space group Im-3m) and O₂ molecules.", "Magnetism: antiferromagnetic, with no net moment. Spins are opposed in 2/3 of the V–V pairs at 2.82 Å. The spins form alternating (101) layers, 2.4 Å apart. The moments within atomic spheres, whose radii are about 0.4 of each atom's shortest bond and so grow with it, are V ±1.10 μB.", "This is the lowest state found from 12 collinear starts. On one structure close to the final one, rougher runs with fewer k-points give the states these energies in meV per V, by the share of V–V pairs that are opposed: this order (2/3 at 2.82 Å, 2/3 at 4.89 Å and 1/3 at 5.20 Å), −68; 2/3 at 2.82 Å, 1/3 at 4.89 Å and 2/3 at 5.20 Å, −68; 2/3 at 2.82 Å, 2/3 at 4.89 Å and 2/3 at 5.20 Å, −67; parallel (0.7 μB on V), 0. With each relaxed and with the full k-points, this state lies 43 meV per V below the state without moments. The list leaves out further states, from +1.8 up.", "This order strains the crystal by up to 0.8% and shifts atoms by up to 0.02 Å, which is averaged out in the structure above. Before that averaging, V has 6 O (4 at 2.00 and 2 at 2.03 Å).", "Band gap (vdW-DF-cx): none, so it is a metal. The density of states at the Fermi level, averaged over about 0.1 eV, is 0.51 per eV per atom."]}, "run_times": {"this_calculation": ["VASP, vdW-DF-cx single point, 17 runs: from 14 s (4 atoms, 400 k-points, light settings) to 16 min (8 atoms, 2,400 k-points, spin-polarised) on 16 vCPUs, summing to 41 min.", "VASP, vdW-DF-cx single point, 3 runs (16 atoms, spin-polarised): from 82 s (100 k-points, light settings) to 17 min (1,200 k-points) on 32 vCPUs, summing to 21 min.", "The learned potential PET-OMat, finite-difference Hessian to precondition DFT's relaxation, 13 runs: from 9 s to 14 s (both of those: 4 atoms) on 4 vCPUs (AMD EPYC), summing to 2.5 min.", "VASP, vdW-DF-cx relaxation, 11 runs (spin-polarised): from 90 s (4 atoms, 578 k-points, 3 steps) to 30 min (8 atoms, 2,400 k-points, 3 steps) on 16 vCPUs, summing to 1.9 h.", "VASP, vdW-DF-cx relaxation, 2 runs (16 atoms, spin-polarised): 8.5 min (144 k-points, 4 steps) and 31 min (1,200 k-points, 3 steps) on 32 vCPUs.", "VASP, vdW-DF-cx single point with band energies (8 atoms, 2,400 k-points, bands at 414 k-points, spin-polarised): 13 min on 16 vCPUs (AMD EPYC).", "Together these used 77 vCPU-hours."]}}